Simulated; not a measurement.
{"material": "amorphous Hf₂Si₂O₅N₂", "defect": "O in place of N", "method": "These results are calculated by density functional theory, in the hybrid HSE06 unless a key names another functional. The film is modelled by 6 periodic cells, with no surface, which were chosen from 12 for a low energy, a wide gap and few dangling bonds. First the learned potential PET-MAD-S 1.6 quenched them from the melt at about 70 K/ps, with springs to keep hot anions from pairing. r²SCAN then aged each by keeping whichever of over 100 local disturbances lowered it, and r²SCAN+rVV10 relaxed it to zero stress. Plain r²SCAN then relaxed its atoms once more. Each site is a random N atom of a cell. The film only relaxes about the defect, and isn't melted or annealed with it, so an impurity that was there during growth may be bonded otherwise. Our plane-wave PAW DFT code relaxed each charge at fixed volume and spin, first in r²SCAN (500 eV) from distorted starts and from the neighbouring charges' structures, and then in HSE06 (450 eV) from the best of those, at Γ. Spin–orbit coupling and zero-point motion are left out. Charged cells have Kumagai and Oba's correction, and vertical levels that of Gake et al., both in our own code, with the film's dielectric constants from perturbation theory in r²SCAN, at Γ in one to three of its cells.", "known_error": "In our tests, mostly on vacancies, H and main-group guests in oxides and nitrides, a site's thermodynamic level in HSE06 moved by 0.05 eV in VASP at the same structures (root mean square), by 0.2 in a cell four times as large, and by 0.2 with 60% more starts, which moved a mean of six sites by 0.1. Most hardly moved, and a few by 1 eV or more. Those starts moved HSE06's vertical levels by 0.4 eV, and formation energies in both HSE06 and r²SCAN by 0.2, apart from two sites in Si₃N₄. Where we compared them, HSE06's gaps of such cells lay from about 1.5 eV under measured ones (SiO₂ and AlN) to about 1 over (Nb₂O₅), so whether a level near an edge is in a real film's gap isn't settled.", "check_against_measurements": "We found no measured level of an identified defect in an amorphous nitride. In HSE06, eleven vertical levels in amorphous oxides were 0.9 eV from measured absorption, photoemission and detrapping energies (root mean square), which misses our bar of 0.6, though an absorption also has the attraction that these leave out. The error in a change was 1.2 eV, against 2.1 for predicting none. HSE06's thermodynamic levels in two silicate glasses failed against redox potentials in melts: under 80% of pairs were in order, and changes were worse than predicting none. A melt compensates each charge and these cells don't, and the errors follow the defect's charge, by about 1 eV for each unit.", "definitions": "A level is the Fermi level at which two relaxed charges are equal in energy, whatever barrier lies between them. A vertical level keeps the atoms of its first charge, and has no attraction between electron and hole. Each method's edges are its own highest filled and lowest empty levels of the same cell with nothing added. They can be tail states, and they and the film's own traps can lie on the miscoordinated atoms that a fast quench leaves. U is the level at which a charge gains an electron less that at which it loses one. It is given only at sites where every carrier is on or beside the defect, so its mean needn't be the difference of the mean levels. A carrier counts as spread if under about half of it lies in a sphere of 15 atoms' volume. So small a cell can't hold a shallow, hydrogen-like state. A state with no unpaired electron is spin-restricted. Each method has its own state of each charge, which is the lowest that it found, except that one with a spread carrier has to be 0.7 eV lower to count, and one with a carrier trapped elsewhere 0.5 eV. Charges that weren't tried can be lower, as the film itself can trap further carriers. A bond is any contact within 0.45 Å of the covalent radii's sum that no third atom bridges at over 80°. Formation energies have the Fermi level at the method's own valence edge, and exchange atoms with O₂ molecules and N₂ molecules. They leave out what the glass itself gained, where undoing the defect shows a gain. An atom's spin or share is that in its Voronoi cell.", "charges_tried": ["+1", "0", "−1"], "site": "5 of 6", "place_angstrom": [8.84, 2.13, 9.4], "bonds_of_the_N_that_was_there_in_r2scan": "Si at 1.70, Si at 1.71, Hf at 2.20 Å", "the_host_cells_atoms_by_number_of_bonds_in_r2scan": {"Hf": {"4": 2, "5": 2, "6": 10, "7": 6}, "N": {"3": 11, "4": 8, "5": 1}, "O": {"2": 23, "3": 24, "4": 3}, "Si": {"4": 20}}, "structure_before_relaxing_made_from_the_r2scan_host": {"lattice_angstrom": [[10.618, -0.481, -0.106], [-0.513, 11.614, -0.284], [-0.089, -0.256, 11.61]], "positions_angstrom": {"Hf1": [6.09, 10.87, 4.7], "Hf2": [5.88, 0.7, 11.68], "Hf3": [9.76, 3.67, 6.21], "Hf4": [1.76, 4.45, 9.17], "Hf5": [2.47, 8.96, 8.69], "Hf6": [9.91, 1.91, 2.24], "Hf7": [1.46, 0.13, 4.27], "Hf8": [2.86, 9.08, 4.97], "Hf9": [1.27, 7.53, 0.09], "Hf10": [4.61, 1.4, 3.72], "Hf11": [6.99, 8.47, 8.68], "Hf12": [1.08, 6.0, 3.4], "Hf13": [9.9, 6.25, 8.95], "Hf14": [1.81, 0.58, 9.73], "Hf15": [5.32, -0.4, 8.41], "Hf16": [8.43, -0.03, 9.3], "Hf17": [5.89, 6.72, 4.88], "Hf18": [1.42, 6.44, 6.51], "Hf19": [10.07, 9.62, 10.82], "Hf20": [10.38, 9.17, 7.0], "N21": [6.14, 7.63, 6.65], "N22": [10.36, 0.13, 10.39], "N23": [6.43, 0.44, 9.86], "N24": [4.68, 5.22, 5.79], "N25": [2.71, 1.22, 2.49], "N26": [1.7, 9.86, 3.48], "N27": [3.56, 3.17, 3.98], "N28": [1.33, 4.07, 2.5], "N29": [8.08, 9.82, 10.1], "N30": [0.23, 5.09, 7.69], "N31": [3.77, 3.9, 9.77], "N32": [4.62, 10.05, 6.0], "N33": [4.44, 7.88, 3.98], "N34": [3.41, 7.6, 6.94], "N35": [6.13, 10.68, 0.53], "N36": [3.26, 1.52, 11.28], "N37": [-0.24, 3.24, 0.46], "N38": [10.15, 5.33, 4.83], "N39": [0.63, 1.97, 3.83], "O40": [10.26, 7.29, 3.1], "O41": [2.8, 5.41, 7.72], "O42": [8.35, 2.83, 2.98], "O43": [2.47, 7.1, 2.05], "O44": [5.02, 6.34, 1.87], "O45": [7.47, 2.22, 0.49], "O46": [5.77, 5.27, 11.04], "O47": [8.82, 7.84, 8.15], "O48": [6.4, 3.51, 9.19], "O49": [4.63, 1.17, 7.47], "O50": [4.69, 9.06, 8.51], "O51": [9.15, 0.14, 1.98], "O52": [9.87, 9.94, 2.9], "O53": [4.3, 8.8, 1.39], "O54": [5.83, 2.0, 2.27], "O55": [2.04, 4.97, 5.07], "O56": [7.78, 6.66, 4.2], "O57": [4.47, 3.91, 0.88], "O58": [8.12, 3.71, 7.21], "O59": [2.02, 1.0, 7.81], "O60": [5.23, 5.86, 8.55], "O61": [1.74, 7.43, 4.76], "O62": [2.45, 8.1, 10.43], "O63": [8.56, 4.93, 9.47], "O64": [5.99, 1.1, 5.02], "O65": [6.79, 4.5, 1.77], "O66": [2.13, 4.4, -0.09], "O67": [7.2, 9.95, 3.24], "O68": [10.13, 1.73, 6.39], "O69": [0.36, 5.96, 1.21], "O70": [8.37, 9.26, 0.91], "O71": [1.72, 9.71, 6.63], "O72": [3.01, 10.9, 9.09], "O73": [3.08, 0.7, 5.34], "O74": [7.27, -1.31, 8.09], "O75": [9.26, 10.97, 7.5], "O76": [0.87, 5.91, 10.16], "O77": [10.39, 10.8, 5.43], "O78": [0.55, 10.12, 9.12], "O79": [3.05, 3.07, 6.58], "O80": [-0.44, 8.03, 10.62], "O81": [4.67, 10.92, 3.02], "O82": [0.99, 2.65, 9.65], "O83": [9.69, 7.99, 5.55], "O84": [0.76, 7.8, 7.92], "O85": [1.76, -0.21, 0.22], "O86": [0.51, 9.14, 1.12], "O87": [6.41, 8.04, 10.59], "O88": [8.33, -0.1, 5.69], "O89": [3.76, 11.34, 0.65], "Si90": [7.13, 2.93, 1.91], "Si91": [9.35, 6.81, 4.5], "Si92": [3.2, 1.47, 6.83], "Si93": [5.55, 5.13, 0.95], "Si94": [10.17, 1.83, 10.39], "Si95": [4.04, 7.54, 2.38], "Si96": [8.38, 10.25, 2.23], "Si97": [0.35, 9.21, 2.73], "Si98": [4.81, 8.63, 6.88], "Si99": [9.75, 0.18, 6.35], "Si100": [8.0, 3.52, 8.86], "Si101": [7.07, 9.29, 11.37], "Si102": [0.84, 4.42, 0.93], "Si103": [4.27, 6.06, 7.24], "Si104": [4.78, 10.32, 1.49], "Si105": [3.4, 3.22, 11.27], "Si106": [2.08, 2.71, 3.21], "Si107": [3.43, 4.12, 5.36], "Si108": [5.3, 4.61, 9.61], "Si109": [2.92, 0.67, 0.92], "O110": [8.84, 2.13, 9.4]}}, "gap_in_hse06_ev": 4.62, "gap_in_r2scan_ev": 3.65, "levels": [{"charges": "+1/0", "above_valence_edge_in_hse06_ev": 3.7, "below_conduction_edge_in_hse06_ev": 0.92, "above_valence_edge_in_r2scan_ev": 3.03, "notes_on_hse06": ["Here a carrier lies mainly on the film's atoms beyond the defect's first neighbours at charge 0, in a trap that the film has anyway or that the defect made."]}, {"charges": "0/−1", "above_valence_edge_in_hse06_ev": 4.15, "below_conduction_edge_in_hse06_ev": 0.47, "above_valence_edge_in_r2scan_ev": 3.47, "notes_on_hse06": ["Here a carrier lies mainly on the film's atoms beyond the defect's first neighbours at charge 0, in a trap that the film has anyway or that the defect made."]}], "vertical_levels": [{"from_charge": "−1", "to_charge": "0", "above_valence_edge_in_hse06_ev": 1.26, "below_conduction_edge_in_hse06_ev": 3.36}], "states_in_hse06": [{"charge": "+1", "unpaired_electrons": 0, "lowest_of_the_charges_tried_at_fermi_levels": "below 3.70 eV", "formation_energy_in_hse06_ev": -5.22, "formation_energy_in_r2scan_ev": -4.58, "correction_included_in_hse06_ev": 0.14, "bonds_of_the_added_O": "Si at 1.70, Si at 1.70, Hf at 2.40 Å", "unpaired_electrons_tried_in_either_method": [0], "starts": {"HSE06": 1, "r²SCAN": 8}, "largest_force_ev_per_angstrom": 0.048, "relaxed_positions_of_atoms_that_moved_over_0.15_angstrom": {"N21": [6.03, 7.51, 6.7]}}, {"charge": "0", "unpaired_electrons": 1, "carriers": "some trapped elsewhere in the film", "lowest_of_the_charges_tried_at_fermi_levels": "above 3.70 eV and below 4.15 eV", "formation_energy_in_hse06_ev": -1.52, "formation_energy_in_r2scan_ev": -1.55, "bonds_of_the_added_O": "Si at 1.70, Si at 1.70, Hf at 2.42 Å", "atoms_with_most_spin": [{"atom": "Hf2", "spin": 0.52, "from_the_added_atom_angstrom": 3.7, "bonds": "N at 1.95, O at 2.03, N at 2.15, O at 2.41, O at 2.46 Å"}, {"atom": "Hf16", "spin": 0.15, "from_the_added_atom_angstrom": 2.4, "bonds": "N at 2.03, O at 2.09, N at 2.10, O at 2.15, N at 2.21, O at 2.42 Å"}], "other_minima": [{"uncorrected_energy_over_this_in_hse06_ev": 0.39, "unpaired_electrons": 1}, {"uncorrected_energy_over_this_in_hse06_ev": 0.56, "unpaired_electrons": 1}], "unpaired_electrons_tried_in_either_method": [1], "starts": {"HSE06": 3, "r²SCAN": 16}, "largest_force_ev_per_angstrom": 0.008, "relaxed_positions_of_atoms_that_moved_over_0.15_angstrom": {"Hf2": [6.42, 0.64, 11.8], "Hf16": [8.41, -0.2, 9.41], "N21": [6.0, 7.5, 6.72], "N29": [8.12, 9.66, 10.12], "N35": [6.19, 10.49, 0.62], "N36": [2.94, 1.59, 11.25], "O42": [8.42, 3.01, 3.11], "O44": [4.91, 6.4, 1.72], "O45": [7.74, 2.44, 0.67], "O51": [9.02, 0.19, 2.08], "O53": [4.08, 8.88, 1.37], "O54": [5.98, 2.02, 2.31], "O65": [6.68, 4.6, 1.91], "O74": [7.27, -1.44, 8.18], "O87": [6.46, 7.9, 10.65], "O89": [3.92, 11.5, 0.59], "Si90": [7.2, 3.08, 2.05], "Si101": [7.12, 9.16, 11.43]}}, {"charge": "−1", "unpaired_electrons": 0, "carriers": "on or beside the defect", "lowest_of_the_charges_tried_at_fermi_levels": "above 4.15 eV", "formation_energy_in_hse06_ev": 2.63, "formation_energy_in_r2scan_ev": 1.92, "correction_included_in_hse06_ev": 0.08, "bonds_of_the_added_O": "Si at 1.65, Si at 1.84, Hf at 2.34 Å", "other_minima": [{"uncorrected_energy_over_this_in_hse06_ev": -0.41, "unpaired_electrons": 0, "carriers": "some trapped elsewhere in the film"}, {"uncorrected_energy_over_this_in_hse06_ev": 0.02, "unpaired_electrons": 2, "carriers": "some trapped elsewhere in the film"}], "unpaired_electrons_tried_in_either_method": [0, 2], "starts": {"HSE06": 3, "r²SCAN": 22}, "largest_force_ev_per_angstrom": 0.04, "relaxed_positions_of_atoms_that_moved_over_0.15_angstrom": {"Hf2": [5.96, 0.67, 11.81], "Hf11": [7.14, 8.06, 8.79], "Hf13": [9.84, 6.4, 8.86], "Hf16": [8.39, -0.16, 9.25], "N23": [6.46, 0.33, 10.01], "O44": [5.0, 6.39, 1.67], "O46": [5.86, 5.09, 10.97], "O47": [9.04, 8.22, 8.05], "O48": [6.39, 3.36, 9.08], "O58": [8.07, 3.54, 7.16], "O63": [7.94, 6.26, 9.1], "O76": [0.65, 5.85, 10.2], "O88": [8.43, -0.01, 5.55], "Si100": [7.5, 2.43, 8.28]}}]}